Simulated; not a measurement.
{"formula": "PdCu6Zn2", "space_group": "C2/m", "property": "plasma frequency and Fermi velocity", "method": {"name": "r²SCAN", "program": "The DFT code and BoltzTraP2 26.3.1", "known_error": "In our tests on 28 metals, its plasma frequencies missed the measured ones by 13% in the median and were mostly too high, most of all in the magnets Fe and FeSn, at 1.7 and 2.6 times the measured."}, "notes": ["BoltzTraP2 interpolated the bands from 11012 irreducible k-points. The sums over the Fermi surface are at 300 K, without spin–orbit coupling. The plasma frequency is Drude's, unscreened. All electrons are taken to have one mean free path λ, which isn't calculated. Correlations that make electrons heavier are left out."], "structure": {"cell": {"a": 8.214, "b": 3.661, "c": 7.764, "beta": 108.87}, "sites": [["Pd", "2a", 0, 0, 0], ["Cu", "4i", 0.0021, 0, 0.3413], ["Cu", "4i", 0.3343, 0, 0.4459], ["Cu", "4i", 0.3355, 0, 0.1191], ["Zn", "4i", 0.3289, 0, 0.7732]], "relaxed_in": "r²SCAN", "starting_structure": "a calculated one from the Alexandria database"}, "values": {"plasma_frequency_eV": 7.76, "rms_fermi_velocity_1e5_m_per_s": 9.92, "resistivity_times_mean_free_path_1e-16_ohm_m2": 8.5, "lowest_plasma_frequency_eV": 6.4, "highest_plasma_frequency_eV": 8.42, "resistivity_times_mean_free_path_along_best_axis_1e-16_ohm_m2": 7.33, "resistivity_times_mean_free_path_along_worst_axis_1e-16_ohm_m2": 11.5}, "ground_state": {"method": "r²SCAN", "program": "dft", "energy_above_hull_meV_per_atom": 36, "magnetic_order": "none"}, "notes_on_the_results": {"notes": ["The plasma frequency is 8.42 eV at 5° from the normal to the bc plane, 8.31 along b and 6.40 at 5° from c, with a root mean square of 7.76. On their own k-mesh, these sums have 0.29 states per eV and atom at the Fermi level.", "The resistivity times λ is 7.33 × 10⁻¹⁶ Ω m² at 7° from the normal to the bc plane, 7.72 along b and 11.5 at 7° from c, with a harmonic mean of 8.50."]}, "run_times": {"this_property": ["r²SCAN single point with band energies, 24 runs (9 atoms, 480 k-points): from 9 s (bands at 320 k-points) to 51 s (bands at 1,001 k-points) on 16 vCPUs, summing to 11 min.", "BoltzTraP2, band interpolation and Boltzmann transport, 3 runs (9 atoms, 6 bands): from 12 s (184 irreducible k-points) to 17 s (1,412 irreducible k-points) on 4 vCPUs (Intel Xeon), summing to 41 s.", "BoltzTraP2, band interpolation and Boltzmann transport, 2 runs (9 atoms, 6 bands): 44 s (4,147 irreducible k-points) and 5.5 min (11,012 irreducible k-points) on 32 vCPUs.", "Together these used 6.2 vCPU-hours."]}}